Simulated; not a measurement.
{"formula": "C32H28CaO14PbS4", "space_group": "C2/m", "property": "surface energy and band edges", "of": {"face": "(0 1 0)", "termination": "2 H, with C2S at 0.33 Å beneath it as cut"}, "method": {"name": "r²SCAN+rVV10 on a slab, with HSE06 for the band edges that are marked so", "program": "dft", "known_error": "In our tests on ten faces, ionisation energies were on average 0.4 eV off in HSE06 and 0.8 in r²SCAN, and up to 1.1 and 1.7 too low (MgO), and seven faces' affinities 0.3 and 0.4 eV off on average, and up to 0.9 and 1.2; the surface energy is untested."}, "notes": ["The band edges are the crystal's own, and leave out the face's states in the gap.", "Layers, chains or molecules can stay where the learned potential left them, with forces under the limit, so the outer atoms' moves are unsure.", "The cut breaks 5.6 C–S (1.77 Å) bonds per nm², for the two new faces together.", "The slab is bare and stoichiometric. A learned potential (PET-OMat) chose its cut and starting positions, from which r²SCAN+rVV10 relaxed it, with its middle held. A reconstruction may have been missed.", "The remaining notes are on the crystal's structure and ground state.", "The gap in r²SCAN+rVV10 is typically 20 to 30% too narrow, by our tests."], "structure": {"cell": {"a": 11.101, "b": 23.36, "c": 8.164, "beta": 128.5}, "sites": [["Ca", "2a", 0, 0, 0], ["Pb", "2c", 0, 0, 0.5], ["H", "8j", 0.042, 0.4426, 0.184], ["H", "8j", -0.0078, 0.2604, 0.8326], ["H", "8j", -0.0279, 0.4472, 0.3321], ["H", "8j", 0.1178, 0.1252, 0.1384], ["H", "8j", 0.1356, 0.4026, 0.4187], ["H", "8j", 0.1379, 0.3393, 0.0989], ["H", "8j", 0.245, 0.2966, 0.6063], ["C", "8j", 0.073, 0.442, 0.3395], ["C", "8j", 0.0783, 0.2857, 0.8423], ["C", "8j", 0.1119, 0.2745, 0.7074], ["C", "8j", 0.1547, 0.0896, 0.8521], ["C", "8j", 0.1581, 0.3293, 0.9881], ["C", "8j", 0.2009, 0.1504, 0.1412], ["C", "8j", 0.2216, 0.3057, 0.7142], ["C", "8j", 0.2329, 0.1383, 1.0043], ["O", "4i", 0.2621, 0, 0.3033], ["O", "8j", 0.0424, 0.0652, 0.829], ["O", "8j", 0.0977, 0.1939, 0.4704], ["O", "8j", 0.2048, 0.0751, 0.757], ["S", "4h", 0, 0.2249, 0.5], ["S", "4i", 0.2969, 0, 0.5154]], "relaxed_in": "r²SCAN+rVV10", "starting_structure": "a measured one from the Crystallography Open Database", "slab": {"atoms": 160, "thickness_A": 23.4, "surface_cell": {"a": 8.16, "b": 8.78, "gamma": 98.2}}}, "values": {"surface_energy_J_per_m2": 0.28, "ionisation_energy_eV": 5.26, "electron_affinity_eV": 2.64, "ionisation_energy_hse06_eV": 5.82, "electron_affinity_hse06_eV": 2.25, "gap_at_face_eV": 1.11, "empty_surface_states_below_conduction_bottom_eV": 1.51, "tensile_surface_stress_averaged_over_directions_N_per_m": -0.1, "outer_atoms_move_out_from_slab_middle_A": {"H": -0.55}}, "ground_state": {"method": "r²SCAN+rVV10", "program": "dft", "energy_above_hull_meV_per_atom": 217, "magnetic_order": "none"}, "notes_on_the_results": {"notes": ["Relaxing forms new C–C bonds of 1.48 Å.", "The values leave out spin–orbit coupling, which takes the crystal's gap from 2.62 to 2.60 eV, and can move both band edges.", "Another cut of this face gives 0.2 J/m²."]}, "run_times": {"this_property": ["The learned potential PET-OMat, first guess at the structure, which DFT may not use (80 atoms): 17 s on 4 vCPUs (Intel Xeon).", "The learned potential PET-OMat, screening and relaxations of candidate slabs, 4 runs: from 9 s (at most 128 atoms) to 21 min (at most 200 atoms, 7 faces) on 16 vCPUs (AMD EPYC), summing to 38 min.", "r²SCAN+rVV10 relaxation in a fixed cell, 4 runs (4 k-points, cell with vacuum): from 25 s (80 atoms, 8 steps) to 46 s (160 atoms, 7 steps) on 16 vCPUs (AMD EPYC), summing to 2.4 min.", "r²SCAN+rVV10 single point, 13 runs: from 9 s (80 atoms, 20 k-points) to 5.1 min (240 atoms, 25 k-points, cell with vacuum) on 16 vCPUs, summing to 18 min.", "r²SCAN+rVV10 single point with band energies, 4 runs: from 6 s (80 atoms, 9 k-points, bands at 1 k-point) to 73 s (160 atoms, 9 k-points, bands at 20 k-points, cell with vacuum) on 16 vCPUs (AMD EPYC), summing to 2.5 min.", "HSE06 single point with band energies (80 atoms, 12 k-points, bands at 3 k-points): 32 s on 32 vCPUs (AMD EPYC).", "HSE06 single point, 2 runs (80 atoms, 4 k-points, cell with vacuum): 46 to 52 s each on 16 vCPUs (AMD EPYC).", "Together these used 17 vCPU-hours.", "These runs were for 4 cuts of its faces together."]}}